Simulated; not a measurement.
{"formula": "Y2NiSb4", "space_group": "P-4m2", "property": "relaxed structure and formation energy", "method": {"name": "r²SCAN+rVV10", "program": "dft"}, "notes": ["A learned potential took the relaxation's first steps, and DFT finished it. No distortion of lower symmetry was looked for, except any that an order of spins or orbitals brings, so the crystal may be unstable against one.", "The values with spin–orbit coupling rest on a further run, with no atom moved. All the others leave it out.", "The hull is built from a list of measured and predicted phases of these elements, in the same method. Most of those were relaxed by a learned potential and then loosely by DFT, which in a few left the potential's cell as it was.", "In our tests the cohesive energies of 22 transition metals missed by 0.4 eV per atom on average, and a compound carries its elements' errors in proportion.", "The states at the Fermi level are averaged over about 0.1 eV.", "A label such as Sb1 counts that element's sites, in the structure's order.", "Our list of phases has no other structure of this formula, so none was compared."], "values": {"formation_energy_eV_per_atom": -0.859, "energy_above_hull_meV_per_atom": 33, "cohesive_energy_eV_per_atom": 4.4, "band_gap_eV": 0.0, "states_at_fermi_level_per_eV_per_atom": 0.41, "unenhanced_sommerfeld_coefficient_mJ_per_K2_per_mol_of_atoms": 0.97, "density_g_per_cm3": 6.97, "volume_Å3_per_atom": 24.62, "magnetic_order": "none", "formation_energy_with_spin_orbit_eV_per_atom": -0.86, "band_gap_with_spin_orbit_eV": 0.0, "states_at_fermi_level_with_spin_orbit_per_eV_per_atom": 0.41, "dimensions_of_bonding": 3, "is_polar": false, "nearest_neighbours_Å": {"Ni–Sb": 2.46, "Sb–Sb": 3.04, "Y–Ni": 3.07}, "neighbours": {"Y": "2 Ni at 3.07 Å and 9 Sb (4 at 3.19, 4 at 3.28 and 1 at 3.40 Å)", "Ni": "4 Sb at 2.46 Å and 4 Y at 3.07 Å", "Sb1": "4 Sb at 3.04 Å and 4 Y at 3.28 Å", "Sb2": "4 Sb at 3.04 Å and 4 Y at 3.28 Å", "Sb3": "2 Ni at 2.46 Å (122° apart) and 5 Y (4 at 3.19 and 1 at 3.40 Å)"}, "lowest_mixture_of_other_formulas": [{"formula": "YSb", "space_group": "Fm-3m", "share_of_atoms": 0.571, "formation_energy_eV_per_atom": -1.405, "structure_is_from": "the Materials Project"}, {"formula": "NiSb2", "space_group": "Pnnm", "share_of_atoms": 0.429, "formation_energy_eV_per_atom": -0.207, "structure_is_from": "the Materials Project"}], "energy_above_that_mixture_meV_per_atom": 33}, "structure": {"cell": {"a": 4.294, "c": 9.349}, "sites": [["Y", "2g", 0, 0.5, 0.2347], ["Ni", "1a", 0, 0, 0], ["Sb", "1c", 0.5, 0.5, 0.5], ["Sb", "1d", 0, 0, 0.5], ["Sb", "2g", 0, 0.5, 0.8715]], "relaxed_in": "r²SCAN+rVV10", "before_relaxation": {"source": "a calculated one, made by putting other elements into a structure from the Materials Project or the Crystallography Open Database and relaxing it with the learned potential PET-OMat", "space_group": "P-4m2", "cell": {"a": 4.344, "c": 9.343}, "sites": [["Y", "2g", 0, 0.5, 0.2358], ["Ni", "1a", 0, 0, 0], ["Sb", "1c", 0.5, 0.5, 0.5], ["Sb", "1d", 0, 0, 0.5], ["Sb", "2g", 0, 0.5, 0.8702]]}}, "notes_on_the_results": {"notes": ["The formation energy is relative to hcp Y (ferromagnetic in r²SCAN+rVV10, unlike the real metal; the moments lower that metal by about 40 meV per Y atom), ferromagnetic fcc Ni and rhombohedral Sb.", "The relaxed crystal is itself among the listed phases, one built by analogy with a form of Tb₂NiSb₄.", "No lower state came from starting with parallel or opposed spins."], "on_the_method": {"known_error": "On compounds with a large volume per atom in our tests, it missed measured formation enthalpies by 0.06 eV per atom and volumes by 1.7% on average. Its competing phases and elements may have used any of our builds. Put on one zero, their energies agreed within 0.13 meV per atom in nine of ten, but about one magnetic run in fifty ended in another state."}}, "run_times": {"relaxation_and_ground_state": ["r²SCAN+rVV10 single point, 9 runs (7 atoms): from 10 s (192 k-points, light settings) to 21 s (512 k-points) on 4 vCPUs (AMD EPYC), summing to 2.1 min.", "r²SCAN+rVV10 single point, 4 runs (14 atoms, spin-polarised, light settings): from 13 s (100 k-points) to 18 s (128 k-points) on 16 vCPUs (AMD EPYC), summing to 57 s.", "r²SCAN+rVV10 relaxation, 2 runs (7 atoms, 5 steps): 10 s (216 k-points) and 15 s (512 k-points) on 16 vCPUs (AMD EPYC).", "r²SCAN+rVV10 single point with band energies (7 atoms, 294 k-points, bands at 144 k-points): 11 s on 16 vCPUs (AMD EPYC).", "r²SCAN+rVV10 single point with density of states (7 atoms, 147 k-points, 1,176-point k-mesh for the density of states): 19 s on 4 vCPUs (AMD EPYC).", "r²SCAN+rVV10+SOC single point with density of states (7 atoms, 147 k-points, 1,176-point k-mesh for the density of states): 22 s on 16 vCPUs (AMD EPYC).", "Together these used 40 vCPU-minutes."]}}